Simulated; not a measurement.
{"formula": "Ca4Mg3Ga", "space_group": "P4/mmm", "property": "orbital make-up of the electronic states", "method": {"name": "r²SCAN, with Löwdin's projections of the states", "program": "our DFT code", "known_error": "In our tests on 61 crystals, our DFT code and VASP agreed within 0.05 eV on a centre and 1 point on a share nine times in ten, but another choice of orbitals often changes a share by 10 to 60% of itself, and typically moves a centre by 0.1 eV, or by 0.3 for an early metal's d and 0.7 for a metal's p."}, "notes": ["Our DFT code projects the states on free atoms' orbitals, made orthogonal by Löwdin's method, and our own script averages over energy, so counts and shares are approximate.", "A shell's centre is the mean energy of the middle 80% of its filled states, over all its element's atoms, and its marks are the means around their 10% and 90% points. Its count includes its share of the bonds, so a formally empty shell has one too.", "Energies are from the Fermi level, and states are counted down to −17 eV. A shell may have gaps between its marks, so its centre is a mean and needn't be a level. Weight in a distant band can pull a mark far out, and the centre too.", "Densities of states are of both spins, and are converged to about 5%, except beside narrow peaks and in dips. Those at the Fermi level are averaged over about 0.1 eV, so beside a steep edge they take in its tail.", "The rest of the states lies in shells that aren't named, such as most elements' outer s, or in no orbital, as between the atoms. Most metals' empty p shells aren't projected on, so their neighbours' counts and shares take in part of that weight.", "The empty d shell of Ca is projected on for the shares, and not for the counts.", "The d shell of Ca is wide enough to take in part of the neighbours' states, so its weight at the Fermi level can be too high."], "structure": {"cell": {"a": 3.829, "c": 15.986}, "sites": [["Ca", "2g", 0, 0, 0.1303], ["Ca", "2g", 0, 0, 0.3928], ["Mg", "1c", 0.5, 0.5, 0], ["Mg", "2h", 0.5, 0.5, 0.2602], ["Ga", "1d", 0.5, 0.5, 0.5]], "relaxed_in": "r²SCAN", "starting_structure": "a calculated one from the Alexandria database"}, "values": {"filled_shells": {"Ga 4s": {"electrons_per_atom": 1.7, "centre_eV": -5.73, "lower_mark_eV": -6.8, "upper_mark_eV": -2.8}, "Ga 4p": {"electrons_per_atom": 3.1, "centre_eV": -1.32, "lower_mark_eV": -3.2, "upper_mark_eV": -0.3}}, "states_at_the_fermi_level_per_eV_per_atom": 0.64, "mean_states_per_eV_per_atom_in_ranges_from_the_fermi_level": {"−1.5 to 0 eV": 0.6, "−0.3 to 0 eV": 0.7, "0 to 0.3 eV": 0.67, "0 to 1.5 eV": 0.59}, "shares_at_the_fermi_level_percent": {"Ca 3d": 49, "Ga 4p": 11, "Ga 4s": 1, "the rest": 39}, "states_at_the_fermi_level_per_eV_per_atom_of_its_element": {"Ca 3d": 0.63, "Ga 4s": 0.039, "Ga 4p": 0.55}}, "ground_state": {"method": "r²SCAN", "program": "our DFT code", "energy_above_hull_meV_per_atom": 52, "magnetic_order": "none"}, "notes_on_the_results": {"notes": ["Within 1.5 eV of the Fermi level the density of states, per eV and atom and averaged over about 0.1 eV, is highest (0.75) at −0.55 eV. Within 1.5 eV of the Fermi level it is lowest (0.45) at −1.15 eV."]}, "run_times": {"this_property": ["Our DFT code, r²SCAN single point with density of states, 2 runs (8 atoms, 243 k-points, 1,445-point k-mesh for the density of states): 12 s each on 16 vCPUs (AMD EPYC).", "Of these, the runs added for the analysis of the shells (methods run: r²SCAN) used 3.2 vCPU-minutes.", "Of these, the runs added for the analysis of the Fermi level (methods run: r²SCAN) used 3.2 vCPU-minutes.", "A calculation may also rest on runs that weren't added for it."]}}